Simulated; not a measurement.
{"formula": "MgAlF5·2H2O", "space_group": "Imma", "property": "lattice thermal conductivity", "of": {"temperature_K": 600}, "method": {"name": "the phonons' Boltzmann equation with three-phonon, four-phonon and isotope scattering, and wave-like tunnelling between branches, on forces from r²SCAN", "program": "The DFT code, phono3py 4.13 and FourPhonon 1.3, with our own scripts for the force constants", "known_error": "In our tests near 300 K, some in PBEsol, crystals that were too anharmonic for this method or had imaginary modes came out at 0.3 to 4 times the measured value."}, "notes": ["An element's sites are numbered in the order in which the structure lists them.", "Wavevectors q are in the reciprocal axes of the conventional cell. After ≡ comes the shortest equivalent one.", "The remaining notes are on the crystal's structure and ground state.", "The gap in r²SCAN is typically 20 to 30% too narrow, by our tests."], "caution": "Some of these results are doubtful; see the notes after them.", "values": {"conductivity_W_per_m_K": null}, "structure": {"cell": {"a": 7.101, "b": 10.251, "c": 6.545}, "sites": [["Mg", "4a", 0, 0, 0], ["Al", "4c", 0.25, 0.25, 0.25], ["O", "8h", 0, 0.0722, 0.7062], ["H", "16j", 0.1081, 0.0927, 0.6216], ["F", "4e", 0, 0.25, 0.324], ["F", "16j", 0.2044, 0.1259, 0.0625]], "relaxed_in": "r²SCAN", "starting_structure": "a measured one from the Crystallography Open Database"}, "ground_state": {"method": "r²SCAN", "program": "dft", "energy_above_hull_meV_per_atom": 0, "magnetic_order": "none"}, "notes_on_the_results": {"notes": ["The conductivity isn't settled, since the calculation gives its phonons a mean width of 88.9% of their frequencies, counting none as over 100%, which is too wide for the method, whose limit is 8%. That width may be the method's error, since the crystal has stiff bonds, with phonons up to 3709 cm⁻¹, and where such bonds swing, as in a molecular ion, this method can overstate four-phonon scattering. Without four-phonon scattering, whose calculated rates are unsure once they are so high, the mean width would be 6.8%. The fitted force constants give no imaginary phonon.", "The solution itself came to 1.57 W/(m K), as a mean over directions. That and the figures below may be far off, and count as no values. In our tests, crystals that were too anharmonic mostly came out at 0.4 to 0.9 times their measured conductivities, but CuI at 4 times. The force constants were fitted to the forces in 54 randomly displaced supercells, with Born charges found by perturbation theory with r²SCAN.", "By direction, the solution came to 2.70 W/(m K) along a, 0.58 along b and 1.42 along c.", "The heat capacity is 3.62 MJ/(m³ K). In displacements as large as classical thermal motion's, the cubic forces are 25% of the harmonic ones. The strongest bonds set that figure, which says little of a loosely held atom. Over all the modes, most of which carry little heat, the phonons' widths are on average 88.9% of their frequencies, and would be 6.8% without four-phonon scattering. Four-phonon collisions make 81% of the scattering of those that carry the heat.", "Half of the heat is carried by phonons below 56 cm⁻¹, and nine tenths below 187, in a spectrum that reaches 3709 and whose widest gap runs from 1726 to 3624. Half is carried by free paths of over 2.3 nm, in modes that hold 0.21% of the heat capacity. Half is carried by phonons that are faster than 4.1 km/s, and half by those that live longer than 0.53 ps. These medians follow whichever modes still carry the heat, so more scattering can raise them. Those figures are of the mean over directions. In the worst one, half of the heat is carried by modes that hold 0.06% of the heat capacity, and the carriers' velocities have a median component that way of 3.6 km/s, and their lifetimes a median of 1.1 ps. In the best, those are 0.11%, 3.1 km/s and 0.26 ps.", "By frequency, 41% of the heat is carried below 50 cm⁻¹, and from there, in steps of 25 cm⁻¹, the shares are 30, 8, 5, 2, 2, 4, 2 and 2%, with 4% above 250. By branch, counted from the lowest at each wavevector, the first 6 carry 29, 37, 16, 1, 1 and 1%, and the other 72 together 16%.", "These are the 8 modes with the largest shares of the heat on this mesh of 210 wavevectors, each with its number of equivalent wavevectors, its frequency, speed and lifetime, and their joint share: branch 2 at q = (0, 1/3, 0), ×2, 49 cm⁻¹, 4.4 km/s, 1.7 ps, 8.9%; branch 2 at q = (0, 1/3, 1/7), ×4, 56 cm⁻¹, 4.1 km/s, 1.2 ps, 8.6%; branch 1 at q = (1/5, 0, 0), ×2, 39 cm⁻¹, 4.1 km/s, 2.0 ps, 7.7%; branch 1 at q = (1/5, 0, 1/7), ×4, 45 cm⁻¹, 3.6 km/s, 1.1 ps, 4.9%; branch 1 at q = (0, 1/3, 0), ×2, 44 cm⁻¹, 3.7 km/s, 1.2 ps, 4.3%; branch 3 at q = (1/5, 0, 0), ×2, 74 cm⁻¹, 7.5 km/s, 0.29 ps, 3.8%; branch 3 at q = (0, 0, 1/7), ×2, 43 cm⁻¹, 5.6 km/s, 0.73 ps, 3.7%; branch 3 at q = (0, 1/3, 0), ×2, 71 cm⁻¹, 5.8 km/s, 0.38 ps, 3.5%. The modes nearest Γ also stand for the longer waves that the mesh misses, so their shares, and those of the lowest frequencies, depend on the mesh. The four-phonon rates are sampled at random, so the lifetime and share of a mode that is scattered mostly that way can be far off.", "It would be 94% higher without four-phonon scattering, the same with one isotope of each element, and the same by relaxation times. Tunnelling between modes gives 91% of it, or 1.4 W/(m K), which is left out of the shares of the heat above. Our own correction for the longest sound waves, which phono3py's mesh samples poorly, gives 2% of the conductivity. In grains of 100 nm, whose walls scatter every phonon, it is 1.57 W/(m K), or 100% as much. That includes 1.4 W/(m K) of tunnelling, which was calculated again with the walls' scattering added to the modes' widths. Of the heat in those grains, tunnelling aside, half is carried below 57 cm⁻¹ and nine tenths below 189, and the lowest three branches carry 81%. With tunnelling, the conductivity within such a grain is 2.70 W/(m K) along a, 0.58 along b and 1.42 along c. Tunnelling isn't calculated again for the mean values without four-phonon scattering and with one isotope of each element, but is held at 1.4 W/(m K).", "By the fitted force constants, the lowest optical mode at Γ is 112 cm⁻¹, with 89% of its kinetic energy on F (89% on F2); and the lowest mode of the waves that double the cell, at the zone-boundary point q = (0, 0, 1) ≡ (0, 1, 0), is 58 cm⁻¹, with 62% of its kinetic energy on F (62% on F2), 18% on Mg and 17% on O. A mode can be low because its atoms are heavy, so these shares needn't show which atom is held most loosely.", "At 600 K its phonons are strongly damped. Heat then also shifts their frequencies, which is left out, and can change the value by a third or more. The widths and the four-phonon share may be too high, and the conductivity too low, since the crystal has stiff bonds, with phonons up to 3709 cm⁻¹, and where such bonds swing, as in a molecular ion, this method can overstate four-phonon scattering. Hydrogen's zero-point motion is large, and its effect on the force constants is left out. In our test, r²SCAN gave LiH 1.5 times its measured conductivity, and NaH 3 times a pressed pellet's.", "A separate calculation of its harmonic spectrum, by frozen waves, found no imaginary mode at its own wavevectors."]}, "run_times": {"this_property": ["Drawing of randomly displaced supercells: 3 s on 4 vCPUs (AMD EPYC).", "r²SCAN single point, 54 runs: from 6 s (78 atoms, 2×2×2 k-mesh) to 15 s (130 atoms, 4 k-points) on 16 vCPUs (AMD EPYC), summing to 9.6 min.", "r²SCAN single point, 4 runs: from 10 s to 17 s (both of those: 78 atoms, 4 k-points) on 4 vCPUs (AMD EPYC), summing to 58 s.", "r²SCAN DFPT permittivity and Born charges with their ground state (26 atoms, 48 k-points, further k-points of its own for the field's response): 11 s on 16 vCPUs (AMD EPYC).", "phono3py and FourPhonon, phonon Boltzmann transport with three-phonon scattering and randomly sampled four-phonon processes, after a fit of force constants to given forces (26 atoms, 210 three-phonon q-points): 3.4 min on 16 vCPUs (Intel Xeon).", "Together these used 3.6 vCPU-hours."]}}